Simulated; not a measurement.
{"formula": "Cs2LiCo(CN)6", "space_group": "Fm-3m", "property": "electronic permittivity and Born charges", "method": {"name": "HSE06 perturbation theory, with the ions held, on the structure from r²SCAN", "program": "dft", "known_error": "In our tests of HSE06 on 19 crystals without moments, the electronic permittivity was typically 2% from the measured one, and at worst 35% too low."}, "notes": ["The indices and the reflectance, at normal incidence, hold well below the gap and above the vibrations, and the polarisability is by Clausius and Mossotti's relation.", "Tensors have x along a and y in the plane of a and b, and a Born tensor is that of the atom at its site's listed position, with a row for each direction of the field.", "The structure's stability wasn't tested in HSE06.", "The remaining notes are on the crystal's structure and ground state.", "The gap in r²SCAN is typically 20 to 30% too narrow, by our tests.", "r²SCAN puts the magnetic metals Cr, Fe and Co too low in energy beside many of their compounds, so this crystal's energy above the hull may be too high."], "structure": {"cell": {"a": 10.463}, "sites": [["Cs", "8c", 0.25, 0.25, 0.25], ["Li", "4a", 0, 0, 0], ["Co", "4b", 0.5, 0.5, 0.5], ["C", "24e", 0.3213, 0, 0], ["N", "24e", 0.2103, 0, 0]], "relaxed_in": "r²SCAN", "starting_structure": "a calculated one from the Materials Project"}, "values": {"electronic_permittivity": 2.55, "refractive_index": 1.6, "principal_refractive_indices": [1.597, 1.597, 1.597], "birefringence": 0.0, "reflectance_below_the_gap": 0.053, "electronic_polarisability_Å3_per_formula_unit": 23.3, "electronic_permittivity_tensor": [[2.55, 0, 0], [0, 2.55, 0], [0, 0, 2.55]], "born_charges_e": [{"site": "Cs", "mean": 1.28}, {"site": "Li", "mean": 1.44}, {"site": "Co", "mean": -0.57}, {"site": "C", "mean": 0.29, "tensor": [[0.6, 0, 0], [0, 0.14, 0], [0, 0, 0.14]]}, {"site": "N", "mean": -0.87, "tensor": [[-1.22, 0, 0], [0, -0.69, 0], [0, 0, -0.69]]}]}, "ground_state": {"method": "r²SCAN", "program": "dft", "energy_above_hull_meV_per_atom": 49, "magnetic_order": "none"}, "run_times": {"this_property": ["HSE06 single point (16 atoms, 2×2×2 k-mesh): 6 s on 16 vCPUs (AMD EPYC).", "HSE06 DFPT permittivity and Born charges with their ground state (16 atoms, 2×2×2 k-mesh, further k-points of its own for the field's response): 22 s on 16 vCPUs (Intel Xeon).", "Together these used 7.5 vCPU-minutes."]}}